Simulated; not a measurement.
{"series": "A molecule breaks one of a surface atom's bonds (the etchant: HF; the surface: amorphous Si₃N₄ with 4.3 NH₂ and 4.3 NH per nm²; the site: 1; the bond: to *N (a back bond); the atom's end groups: F; the atom's bonds to the solid: 3)", "what_changes": "the proton's relay", "about": "These values are gathered from the members' own records, and the series may have further members that aren't given here. A pair of members is compared in the methods that have both. The methods disagree on it if two put it in opposite orders, each by more than any stated margin, and it's otherwise too close to tell if one is within that margin. Signs are counted likewise. A percentage is null where the mean size is within the margin. Agreement between methods doesn't show that they're right.", "quantities": [{"quantity": "the barrier from the lowest earlier minimum on the surface to the saddle, in eV", "methods_and_checks": ["Plane-wave PAW DFT on slabs in VASP 6.6.1, with no zero-point terms. A learned potential proposed the structures, r²SCAN+rVV10 converged them, and any other method is a single point on those. Where 17 saddles from the same search were set against experiments, mostly for small molecules on silicon and metals, r²SCAN+rVV10's energy from the gas was off by 0.38 eV on average (70% of their mean size), and too low in 16. Against seven measured activation energies of eliminations from silanes, halodisilanes and germanes in the gas, r²SCAN+rVV10 with zero-point terms was off by 0.18 eV on average (8%), and missed our mark on the changes between like reactions (0.28 eV off, or about 100% of their mean size). On those molecules ωB97M-V (7%) and CCSD(T) (5%) met our marks. The highest step of one atom's removal didn't predict the measured activation energies of eight whole etches of Si and SiO₂, and missed our mark. Three of those, all by halogens or their atoms, had a stage for which no path to a stable product was found, and the other five were off by 0.8 eV on average (about 80%). These checks, and any counts of repeated searches, are from calculations in our DFT code, another code. The quickest 26 of 28 steps that were searched afresh in both codes had the same sort of outcome, though in one a search found only a part of the path. Their r²SCAN+rVV10 barriers and other energies differed by a mean 0.018 eV (under 2%), and by at most 0.05 eV but for two reaction energies (0.13 and 0.28 eV), whose searches probably found different products. The other 2 weren't compared. RPBE has no dispersion term, so can put a state that dispersion binds, as it does a large adsorbed molecule, far too high. The methods' agreement is therefore also counted without it."], "members": [{"member": "HF", "note": "Its own record lists a doubt. In its adsorbed complex a proton is shared or has passed to a base.", "r²SCAN+rVV10": 0.82, "HSE06-D3(BJ)": 0.95, "rev-vdW-DF2": 0.81, "RPBE": 0.92}, {"member": "NH₃", "note": "Other bonds changed too, so its value isn't this step's."}, {"member": "a group of the surface", "note": "Its own record lists a doubt.", "r²SCAN+rVV10": 1.48, "HSE06-D3(BJ)": 1.59, "rev-vdW-DF2": 1.44, "RPBE": 1.6}, {"member": "none", "note": "Its own record lists a doubt.", "r²SCAN+rVV10": 1.18, "HSE06-D3(BJ)": 1.33, "rev-vdW-DF2": 1.15, "RPBE": 1.35}], "agreement": {"margin": 0.03, "all methods but RPBE": {"on_each_member's_sign": {"agree": 3, "disagree": 0}, "on_each_pair's_order": {"agree": 3, "disagree": 0}}, "all methods": {"on_each_member's_sign": {"agree": 3, "disagree": 0}, "on_each_pair's_order": {"agree": 3, "disagree": 0}}, "HSE06-D3(BJ) against r²SCAN+rVV10": {"on_each_member's_sign": {"agree": 3, "disagree": 0}, "on_each_pair's_order": {"agree": 3, "disagree": 0}, "mean_difference": 0.13, "mean_absolute_difference_as_percent_of_the_mean_size": 11.2, "mean_absolute_difference_in_changes_between_members_as_percent_of_their_mean_size": 6.1}, "rev-vdW-DF2 against r²SCAN+rVV10": {"on_each_member's_sign": {"agree": 3, "disagree": 0}, "on_each_pair's_order": {"agree": 3, "disagree": 0}, "mean_difference": -0.0267, "mean_absolute_difference_as_percent_of_the_mean_size": 2.3, "mean_absolute_difference_in_changes_between_members_as_percent_of_their_mean_size": 4.5}, "RPBE against r²SCAN+rVV10": {"on_each_member's_sign": {"agree": 3, "disagree": 0}, "on_each_pair's_order": {"agree": 3, "disagree": 0}, "mean_difference": 0.13, "mean_absolute_difference_as_percent_of_the_mean_size": 11.2, "mean_absolute_difference_in_changes_between_members_as_percent_of_their_mean_size": 10.6}}}, {"quantity": "the largest rise on the whole way from the reactants to the products, any desorption included, in eV", "methods_and_checks": ["Plane-wave PAW DFT on slabs in VASP 6.6.1, with no zero-point terms. A learned potential proposed the structures, r²SCAN+rVV10 converged them, and any other method is a single point on those. Where 17 saddles from the same search were set against experiments, mostly for small molecules on silicon and metals, r²SCAN+rVV10's energy from the gas was off by 0.38 eV on average (70% of their mean size), and too low in 16. Against seven measured activation energies of eliminations from silanes, halodisilanes and germanes in the gas, r²SCAN+rVV10 with zero-point terms was off by 0.18 eV on average (8%), and missed our mark on the changes between like reactions (0.28 eV off, or about 100% of their mean size). On those molecules ωB97M-V (7%) and CCSD(T) (5%) met our marks. The highest step of one atom's removal didn't predict the measured activation energies of eight whole etches of Si and SiO₂, and missed our mark. Three of those, all by halogens or their atoms, had a stage for which no path to a stable product was found, and the other five were off by 0.8 eV on average (about 80%). These checks, and any counts of repeated searches, are from calculations in our DFT code, another code. The quickest 26 of 28 steps that were searched afresh in both codes had the same sort of outcome, though in one a search found only a part of the path. Their r²SCAN+rVV10 barriers and other energies differed by a mean 0.018 eV (under 2%), and by at most 0.05 eV but for two reaction energies (0.13 and 0.28 eV), whose searches probably found different products. The other 2 weren't compared. RPBE has no dispersion term, so can put a state that dispersion binds, as it does a large adsorbed molecule, far too high. The methods' agreement is therefore also counted without it."], "members": [{"member": "HF", "note": "Its own record lists a doubt. In its adsorbed complex a proton is shared or has passed to a base.", "r²SCAN+rVV10": 0.82, "HSE06-D3(BJ)": 0.95, "rev-vdW-DF2": 0.81, "RPBE": 0.92}, {"member": "NH₃", "note": "Other bonds changed too, so its value isn't this step's."}, {"member": "a group of the surface", "note": "Its own record lists a doubt.", "r²SCAN+rVV10": 1.48, "HSE06-D3(BJ)": 1.59, "rev-vdW-DF2": 1.44, "RPBE": 1.6}, {"member": "none", "note": "Its own record lists a doubt.", "r²SCAN+rVV10": 1.18, "HSE06-D3(BJ)": 1.33, "rev-vdW-DF2": 1.15, "RPBE": 1.35}], "agreement": {"margin": 0.03, "all methods but RPBE": {"on_each_member's_sign": {"agree": 3, "disagree": 0}, "on_each_pair's_order": {"agree": 3, "disagree": 0}}, "all methods": {"on_each_member's_sign": {"agree": 3, "disagree": 0}, "on_each_pair's_order": {"agree": 3, "disagree": 0}}, "HSE06-D3(BJ) against r²SCAN+rVV10": {"on_each_member's_sign": {"agree": 3, "disagree": 0}, "on_each_pair's_order": {"agree": 3, "disagree": 0}, "mean_difference": 0.13, "mean_absolute_difference_as_percent_of_the_mean_size": 11.2, "mean_absolute_difference_in_changes_between_members_as_percent_of_their_mean_size": 6.1}, "rev-vdW-DF2 against r²SCAN+rVV10": {"on_each_member's_sign": {"agree": 3, "disagree": 0}, "on_each_pair's_order": {"agree": 3, "disagree": 0}, "mean_difference": -0.0267, "mean_absolute_difference_as_percent_of_the_mean_size": 2.3, "mean_absolute_difference_in_changes_between_members_as_percent_of_their_mean_size": 4.5}, "RPBE against r²SCAN+rVV10": {"on_each_member's_sign": {"agree": 3, "disagree": 0}, "on_each_pair's_order": {"agree": 3, "disagree": 0}, "mean_difference": 0.13, "mean_absolute_difference_as_percent_of_the_mean_size": 11.2, "mean_absolute_difference_in_changes_between_members_as_percent_of_their_mean_size": 10.6}}}, {"quantity": "the saddle's energy from the gas, in eV", "methods_and_checks": ["Plane-wave PAW DFT on slabs in VASP 6.6.1, with no zero-point terms. A learned potential proposed the structures, r²SCAN+rVV10 converged them, and any other method is a single point on those. Where 17 saddles from the same search were set against experiments, mostly for small molecules on silicon and metals, r²SCAN+rVV10's energy from the gas was off by 0.38 eV on average (70% of their mean size), and too low in 16. Against seven measured activation energies of eliminations from silanes, halodisilanes and germanes in the gas, r²SCAN+rVV10 with zero-point terms was off by 0.18 eV on average (8%), and missed our mark on the changes between like reactions (0.28 eV off, or about 100% of their mean size). On those molecules ωB97M-V (7%) and CCSD(T) (5%) met our marks. The highest step of one atom's removal didn't predict the measured activation energies of eight whole etches of Si and SiO₂, and missed our mark. Three of those, all by halogens or their atoms, had a stage for which no path to a stable product was found, and the other five were off by 0.8 eV on average (about 80%). These checks, and any counts of repeated searches, are from calculations in our DFT code, another code. The quickest 26 of 28 steps that were searched afresh in both codes had the same sort of outcome, though in one a search found only a part of the path. Their r²SCAN+rVV10 barriers and other energies differed by a mean 0.018 eV (under 2%), and by at most 0.05 eV but for two reaction energies (0.13 and 0.28 eV), whose searches probably found different products. The other 2 weren't compared. RPBE has no dispersion term, so can put a state that dispersion binds, as it does a large adsorbed molecule, far too high. The methods' agreement is therefore also counted without it."], "members": [{"member": "HF", "note": "Its own record lists a doubt. In its adsorbed complex a proton is shared or has passed to a base.", "r²SCAN+rVV10": -0.86, "HSE06-D3(BJ)": -0.55, "rev-vdW-DF2": -0.75, "RPBE": 0.05}, {"member": "NH₃", "note": "Other bonds changed too, so its value isn't this step's."}, {"member": "a group of the surface", "note": "Its own record lists a doubt.", "r²SCAN+rVV10": 0.62, "HSE06-D3(BJ)": 0.81, "rev-vdW-DF2": 0.63, "RPBE": 1.12}, {"member": "none", "note": "Its own record lists a doubt.", "r²SCAN+rVV10": 0.38, "HSE06-D3(BJ)": 0.57, "rev-vdW-DF2": 0.41, "RPBE": 0.92}], "agreement": {"margin": 0.03, "all methods but RPBE": {"on_each_member's_sign": {"agree": 3, "disagree": 0}, "on_each_pair's_order": {"agree": 3, "disagree": 0}}, "all methods": {"on_each_member's_sign": {"agree": 2, "disagree": 1}, "on_each_pair's_order": {"agree": 3, "disagree": 0}}, "HSE06-D3(BJ) against r²SCAN+rVV10": {"on_each_member's_sign": {"agree": 3, "disagree": 0}, "on_each_pair's_order": {"agree": 3, "disagree": 0}, "mean_difference": 0.23, "mean_absolute_difference_as_percent_of_the_mean_size": 37.1, "mean_absolute_difference_in_changes_between_members_as_percent_of_their_mean_size": 8.1}, "rev-vdW-DF2 against r²SCAN+rVV10": {"on_each_member's_sign": {"agree": 3, "disagree": 0}, "on_each_pair's_order": {"agree": 3, "disagree": 0}, "mean_difference": 0.05, "mean_absolute_difference_as_percent_of_the_mean_size": 8.1, "mean_absolute_difference_in_changes_between_members_as_percent_of_their_mean_size": 6.8}, "RPBE against r²SCAN+rVV10": {"on_each_member's_sign": {"agree": 2, "disagree": 1}, "on_each_pair's_order": {"agree": 3, "disagree": 0}, "mean_difference": 0.65, "mean_absolute_difference_as_percent_of_the_mean_size": 104.8, "mean_absolute_difference_in_changes_between_members_as_percent_of_their_mean_size": 27.7}}}, {"quantity": "the adsorption energy, in eV", "methods_and_checks": ["Plane-wave PAW DFT on slabs in VASP 6.6.1, with no zero-point terms. A learned potential proposed the structures, r²SCAN+rVV10 converged them, and any other method is a single point on those. Where 17 saddles from the same search were set against experiments, mostly for small molecules on silicon and metals, r²SCAN+rVV10's energy from the gas was off by 0.38 eV on average (70% of their mean size), and too low in 16. Against seven measured activation energies of eliminations from silanes, halodisilanes and germanes in the gas, r²SCAN+rVV10 with zero-point terms was off by 0.18 eV on average (8%), and missed our mark on the changes between like reactions (0.28 eV off, or about 100% of their mean size). On those molecules ωB97M-V (7%) and CCSD(T) (5%) met our marks. The highest step of one atom's removal didn't predict the measured activation energies of eight whole etches of Si and SiO₂, and missed our mark. Three of those, all by halogens or their atoms, had a stage for which no path to a stable product was found, and the other five were off by 0.8 eV on average (about 80%). These checks, and any counts of repeated searches, are from calculations in our DFT code, another code. The quickest 26 of 28 steps that were searched afresh in both codes had the same sort of outcome, though in one a search found only a part of the path. Their r²SCAN+rVV10 barriers and other energies differed by a mean 0.018 eV (under 2%), and by at most 0.05 eV but for two reaction energies (0.13 and 0.28 eV), whose searches probably found different products. The other 2 weren't compared. RPBE has no dispersion term, so can put a state that dispersion binds, as it does a large adsorbed molecule, far too high. The methods' agreement is therefore also counted without it."], "members": [{"member": "HF", "note": "Its own record lists a doubt. In its adsorbed complex a proton is shared or has passed to a base.", "r²SCAN+rVV10": -1.68, "HSE06-D3(BJ)": -1.5, "rev-vdW-DF2": -1.56, "RPBE": -0.87}, {"member": "NH₃", "note": "Its own record lists a doubt.", "r²SCAN+rVV10": -1.57, "HSE06-D3(BJ)": -1.48, "rev-vdW-DF2": -1.5, "RPBE": -0.7}, {"member": "a group of the surface", "note": "Its own record lists a doubt.", "r²SCAN+rVV10": -0.86, "HSE06-D3(BJ)": -0.78, "rev-vdW-DF2": -0.81, "RPBE": -0.48}, {"member": "none", "note": "Its own record lists a doubt.", "r²SCAN+rVV10": -0.8, "HSE06-D3(BJ)": -0.76, "rev-vdW-DF2": -0.75, "RPBE": -0.43}], "agreement": {"margin": 0.03, "all methods but RPBE": {"on_each_member's_sign": {"agree": 4, "disagree": 0}, "on_each_pair's_order": {"agree": 4, "disagree": 0, "too_close_to_tell": 2}}, "all methods": {"on_each_member's_sign": {"agree": 4, "disagree": 0}, "on_each_pair's_order": {"agree": 4, "disagree": 0, "too_close_to_tell": 2}}, "HSE06-D3(BJ) against r²SCAN+rVV10": {"on_each_member's_sign": {"agree": 4, "disagree": 0}, "on_each_pair's_order": {"agree": 4, "disagree": 0, "too_close_to_tell": 2}, "mean_difference": 0.0975, "mean_absolute_difference_as_percent_of_the_mean_size": 7.9, "mean_absolute_difference_in_changes_between_members_as_percent_of_their_mean_size": 12.8}, "rev-vdW-DF2 against r²SCAN+rVV10": {"on_each_member's_sign": {"agree": 4, "disagree": 0}, "on_each_pair's_order": {"agree": 6, "disagree": 0}, "mean_difference": 0.0725, "mean_absolute_difference_as_percent_of_the_mean_size": 5.9, "mean_absolute_difference_in_changes_between_members_as_percent_of_their_mean_size": 6.9}, "RPBE against r²SCAN+rVV10": {"on_each_member's_sign": {"agree": 4, "disagree": 0}, "on_each_pair's_order": {"agree": 6, "disagree": 0}, "mean_difference": 0.608, "mean_absolute_difference_as_percent_of_the_mean_size": 49.5, "mean_absolute_difference_in_changes_between_members_as_percent_of_their_mean_size": 57.6}}}, {"quantity": "the reaction energy, in eV", "methods_and_checks": ["Plane-wave PAW DFT on slabs in VASP 6.6.1, with no zero-point terms. A learned potential proposed the structures, r²SCAN+rVV10 converged them, and any other method is a single point on those. Where 17 saddles from the same search were set against experiments, mostly for small molecules on silicon and metals, r²SCAN+rVV10's energy from the gas was off by 0.38 eV on average (70% of their mean size), and too low in 16. Against seven measured activation energies of eliminations from silanes, halodisilanes and germanes in the gas, r²SCAN+rVV10 with zero-point terms was off by 0.18 eV on average (8%), and missed our mark on the changes between like reactions (0.28 eV off, or about 100% of their mean size). On those molecules ωB97M-V (7%) and CCSD(T) (5%) met our marks. The highest step of one atom's removal didn't predict the measured activation energies of eight whole etches of Si and SiO₂, and missed our mark. Three of those, all by halogens or their atoms, had a stage for which no path to a stable product was found, and the other five were off by 0.8 eV on average (about 80%). These checks, and any counts of repeated searches, are from calculations in our DFT code, another code. The quickest 26 of 28 steps that were searched afresh in both codes had the same sort of outcome, though in one a search found only a part of the path. Their r²SCAN+rVV10 barriers and other energies differed by a mean 0.018 eV (under 2%), and by at most 0.05 eV but for two reaction energies (0.13 and 0.28 eV), whose searches probably found different products. The other 2 weren't compared. RPBE has no dispersion term, so can put a state that dispersion binds, as it does a large adsorbed molecule, far too high. The methods' agreement is therefore also counted without it. A relay comes back unchanged, so it can't change this energy. Any differences here only show which forms of the surface and the product each case's search found."], "members": [{"member": "HF", "note": "Its own record lists a doubt. In its adsorbed complex a proton is shared or has passed to a base.", "r²SCAN+rVV10": -2.08, "HSE06-D3(BJ)": -1.93, "rev-vdW-DF2": -1.83, "RPBE": -1.57}, {"member": "NH₃", "note": "Its own record lists a doubt. It's to the lowest product found, which is at another bond or site than the path. The path's own is -0.40 eV in r²SCAN+rVV10.", "r²SCAN+rVV10": -2.08, "HSE06-D3(BJ)": -1.93, "rev-vdW-DF2": -1.84, "RPBE": -1.58}, {"member": "a group of the surface", "note": "Its own record lists a doubt.", "r²SCAN+rVV10": -2.08, "HSE06-D3(BJ)": -1.93, "rev-vdW-DF2": -1.84, "RPBE": -1.58}, {"member": "none", "note": "Its own record lists a doubt.", "r²SCAN+rVV10": -2.08, "HSE06-D3(BJ)": -1.93, "rev-vdW-DF2": -1.83, "RPBE": -1.57}], "agreement": {"margin": 0.03, "all methods but RPBE": {"on_each_member's_sign": {"agree": 4, "disagree": 0}, "on_each_pair's_order": {"agree": 0, "disagree": 0, "too_close_to_tell": 6}}, "all methods": {"on_each_member's_sign": {"agree": 4, "disagree": 0}, "on_each_pair's_order": {"agree": 0, "disagree": 0, "too_close_to_tell": 6}}, "HSE06-D3(BJ) against r²SCAN+rVV10": {"on_each_member's_sign": {"agree": 4, "disagree": 0}, "on_each_pair's_order": {"agree": 0, "disagree": 0, "too_close_to_tell": 6}, "mean_difference": 0.15, "mean_absolute_difference_as_percent_of_the_mean_size": 7.2, "mean_absolute_difference_in_changes_between_members_as_percent_of_their_mean_size": null}, "rev-vdW-DF2 against r²SCAN+rVV10": {"on_each_member's_sign": {"agree": 4, "disagree": 0}, "on_each_pair's_order": {"agree": 0, "disagree": 0, "too_close_to_tell": 6}, "mean_difference": 0.245, "mean_absolute_difference_as_percent_of_the_mean_size": 11.8, "mean_absolute_difference_in_changes_between_members_as_percent_of_their_mean_size": null}, "RPBE against r²SCAN+rVV10": {"on_each_member's_sign": {"agree": 4, "disagree": 0}, "on_each_pair's_order": {"agree": 0, "disagree": 0, "too_close_to_tell": 6}, "mean_difference": 0.505, "mean_absolute_difference_as_percent_of_the_mean_size": 24.3, "mean_absolute_difference_in_changes_between_members_as_percent_of_their_mean_size": null}}}]}